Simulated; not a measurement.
{"formula": "BaCaZnAs2", "space_group": "Cmc2_1", "property": "Pockels effect", "method": {"name": "r²SCAN perturbation theory for χ⁽²⁾, the Raman tensors and the Born charges, and r²SCAN+rVV10 finite displacements for the vibrations at Γ, in a clamped cell at 0 K and at low optical frequency", "program": "The DFT code, with our own scripts for combining those by Veithen, Gonze and Ghosez's formula", "known_error": "In our tests on three crystals whose gaps in r²SCAN are under 1.5 eV, CdSe's r was 0.9 times the measured one, GaAs's 1.4 times, and CuCl's had the wrong sign."}, "notes": ["r is in Voigt's notation, with x, y and z along a, b and c. Symmetry gives the entries that aren't listed, and all change sign in the inverted crystal.", "Each largest value is over all polarisations of the light and directions of the field. The field's sense, which isn't given, is the one that makes r positive, and its parts' signs follow that.", "A field E changes the refractive index n by −n³rE/2."], "caution": "The crystal's structure or ground state is in some doubt; see the notes after the results.", "structure": {"cell": {"a": 4.327, "b": 17.239, "c": 7.05}, "sites": [["Ba", "4a", 0, 0.2016, 0], ["Ca", "4a", 0, 0.023, 0.2969], ["Zn", "4a", 0, 0.4111, 0.1373], ["As", "4a", 0, 0.1578, 0.5457], ["As", "4a", 0, 0.4442, 0.5086]], "relaxed_in": "r²SCAN+rVV10", "starting_structure": "a guess, made by putting other elements into another crystal's structure, and relaxing or resizing it with learned potentials"}, "values": {"largest_r_pm_per_V": 2.76, "largest_n3r_pm_per_V": 80.6, "largest_n3r_over_the_permittivity_along_the_field_pm_per_V": 4.5, "of_the_largest_r": {"light_polarised": "along c", "field": "along c", "electrons_part_pm_per_V": 0.41, "ions_part_pm_per_V": 2.35, "clamped_permittivity_along_the_field": 17.9, "vibrations_that_give_most": [{"frequency_cm-1": 154, "part_pm_per_V": 1.55, "kinetic_energy": "45% on As, 30% on Zn and 22% on Ca"}, {"frequency_cm-1": 196, "part_pm_per_V": 1.16, "kinetic_energy": "70% on Ca and 29% on As"}, {"frequency_cm-1": 111, "part_pm_per_V": -0.39, "kinetic_energy": "43% on As, 36% on Zn and 18% on Ca"}]}, "r_pm_per_V": {"r33": 2.76, "r13": -0.58, "r51": -0.44, "r23": 0.12, "r42": -0.05}, "electrons_parts_pm_per_V": {"r33": 0.41, "r13": -0.12, "r51": -0.12, "r23": 0.17, "r42": 0.17}, "ions_parts_pm_per_V": {"r33": 2.35, "r13": -0.47, "r51": -0.32, "r23": -0.05, "r42": -0.22}, "refractive_indices_for_light_polarised": {"along a": 3.12, "along b": 3.107, "along c": 3.078}}, "ground_state": {"method": "r²SCAN+rVV10", "program": "dft", "energy_above_hull_meV_per_atom": 0, "magnetic_order": "none"}, "notes_on_the_results": {"notes": ["The electrons' response keeps r²SCAN's own gap, which is about 0.8 eV on its k-mesh, though a mesh can miss the band edges. The cell is clamped, as above its acoustic resonances, so the part that a piezoelectric strain adds is left out.", "The product n³r is largest for about the same light and field as r.", "The ratio of n³r to the clamped permittivity along the field is largest for about the same light and field as r.", "The remaining notes are on the crystal's structure and ground state.", "At its size, the gap in r²SCAN+rVV10 is typically 20 to 40% too narrow, by our tests, and can be under half the real one."]}, "run_times": {"this_property": ["r²SCAN DFPT Raman tensors and χ⁽²⁾ with their ground state (10 atoms, 48 k-points, 750-point k-mesh for the density and further k-points of its own for the field's response): 42 min on 16 vCPUs (Intel Xeon).", "r²SCAN+rVV10 finite-difference Γ-point phonons with their ground state (10 atoms, 120 k-points): 1.7 min on 16 vCPUs (AMD EPYC).", "r²SCAN DFPT permittivity and Born charges with their ground state (10 atoms, 120 k-points, further k-points of its own for the field's response): 68 s on 16 vCPUs (AMD EPYC).", "Together these used 12 vCPU-hours."]}}